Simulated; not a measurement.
{"formula": "BaHfN2", "space_group": "P4/nmm", "property": "point defect", "of": {"defect": "Hf on Ba's site"}, "method": {"name": "r²SCAN supercell at one k-point, searched from several starting structures in PBEsol, relaxed in VASP, given its energies by single points in our DFT code, corrected for its size, and set against HSE06's band edges", "program": "VASP 6.6.1 for the supercells' structures, with our DFT code for their energies, our DFT code for the band edges and the permittivity, and pydefect 0.10.1 for the correction", "known_error": "This sort of defect wasn't checked systematically, but donors' levels deeper than 0.1 eV were 0.4 eV from measured ones on average, and anion vacancies' 0.6 eV; formation energies were 0.5 eV off for Schottky and Frenkel pairs, nearly all in halides, and a like calculation of neutral oxygen vacancies was 0.8 eV off. All those tests but the oxygen vacancies' had VASP's energies for the supercells, and not our DFT code's. The cells weren't relaxed again in our DFT code, which would usually change the energies only slightly. A capture's relaxation and emission peak are more sensitive to that."}, "notes": ["Charges from +2 to 0 were calculated, in a supercell of 64 atoms whose images lie 11.7 Å apart. There, at one mean-value k-point, away from Γ, VASP relaxed nine defect structures with PBEsol, and then, with r²SCAN, the best at each charge that the defect held. A relaxation stops, often at its first step in the second functional, once it is predicted to gain under 4 meV more in the first or 8 meV in the second, and that gain is counted. One that runs out of steps may have up to 50 meV left. The size correction (after Kumagai and Oba) uses a static permittivity of 20 to 31 by axis.", "Where Hf has a partly filled d or f shell, its levels are less sure, since r²SCAN misplaces such a shell.", "The remaining notes are on the crystal's structure and ground state.", "The gap in r²SCAN is typically 20 to 30% too narrow, by our tests."], "caution": "Some of these results are doubtful; see the notes after them.", "structure": {"origin_choice": 2, "cell": {"a": 4.132, "c": 8.394}, "sites": [["Ba", "2c", 0.25, 0.25, 0.3486], ["Hf", "2c", 0.25, 0.25, 0.9145], ["N", "2a", 0.75, 0.25, 0], ["N", "2c", 0.25, 0.25, 0.679]], "relaxed_in": "r²SCAN", "starting_structure": "a calculated one from the Materials Project"}, "values": {"host_band_gap_eV": 2.29, "stable_charges": [2, 1, 0], "further_charges_may_be_stable": true, "transition_levels": [{"charges": "+2/+1", "above_valence_band_eV": 1.96, "below_conduction_band_eV": 0.33}, {"charges": "+1/0", "above_valence_band_eV": null, "below_conduction_band_eV": null}], "formation_energy_with_fermi_level_at_valence_band_top_eV": {"+2": -1.22, "+1": 0.74, "0": null}, "formation_energy_with_fermi_level_in_mid_gap_eV": 1.07, "growth_for_these_energies": {"favours_the_defect": "most", "chemical_potentials_from_elements_at_0_K_eV": {"Hf": -1.37, "Ba": 0.0}, "in_equilibrium_with": ["solid HfN from OQMD"]}, "opposite_growth": {"chemical_potentials_from_elements_at_0_K_eV": {"Hf": -3.86, "Ba": -0.38}, "in_equilibrium_with": ["N₂ gas at 1000 K and 1 bar", "solid Ba₅Hf₂N₆ (structure by analogy)"], "adds_to_formation_energy_eV": 2.1}, "unpaired_electrons": {"+2": 0, "+1": 1}, "capture_of_a_carrier": {"charge_before": 1, "captures": "hole", "zero_phonon_line_eV": 1.96, "relaxation_energy_eV": 0.81, "mean_phonon_energy_meV": 43, "huang_rhys_factor": null, "classical_barrier_to_nonradiative_capture_eV": null, "emission_peak_if_radiative_eV": 1.15, "emission_width_at_300_K_eV": 0.53}}, "ground_state": {"method": "r²SCAN", "program": "our DFT code", "energy_above_hull_meV_per_atom": 0, "magnetic_order": "none"}, "notes_on_the_results": {"notes": ["Aligned by the mean electrostatic potential, HSE06's valence-band top lies 0.46 eV below r²SCAN's, and its conduction-band bottom 0.12 eV above r²SCAN's, whose gap is 1.70 eV with the supercell's settings. These values leave out spin–orbit coupling, which narrows the ground state's gap by 0.07 eV. Unless it is said below, a deep level stays put while those edges move, so its depth changes by that edge's shift.", "The formation energies and levels are from single points in our DFT code with r²SCAN, at the same k-point, on the structures that VASP relaxed: the perfect cell's and the defect's at charges of +2, +1 and 0. The elements' energies are our DFT code's too, as the chemical potentials are. The structures, the spins, the orbitals that decide which states count, the band masses and the relaxation that follows a capture are VASP's. So are r²SCAN's own gap and band edges above.", "The level (+1/0) isn't given: a further electron may well be held like the one before it, but this method can't show how deeply. It isn't known whether the defect can turn negative.", "At a charge of +2, it has 5 N at 2.14 to 2.41 Å, where Ba had 5 N at 2.77 to 2.93 Å, and lies 0.3 Å off the site. At a charge of +1, with one unpaired electron and 66% of the atoms' spin on one Hf, it has 3 N at 2.05 to 2.17 Å, where Ba had 5 N at 2.77 to 2.93 Å (of which 2 N are now 3.69 Å away), and lies 0.8 Å off the site.", "At a charge of +1 the defect can capture a hole from the valence-band top, which frees 1.96 eV. The atoms then move, by 11.8 amu^½ Å in mass-weighted distance, and give 0.81 eV to phonons, so the emission peaks at 1.15 eV. Of that relaxation, 0.22 eV is the correction for the cell's size, mostly for the ions' polarisation beyond it. The motion and its forces are only those within the cell. By the forces that set off that motion, the phonons' mean energy is 43 meV. That makes the band 0.44 eV wide at half its height in the cold, and 0.53 eV at 300 K. The classical barrier to capture and the Huang–Rhys factor are too sensitive to the small forces that were left on the initial structure to be given. Any error in HSE06's gap passes into these energies. Stiff modes rule the phonons' mean energy, and far softer ones the atoms' motion, so a Huang–Rhys factor made from that energy couldn't be trusted. In our tests in GaN, this method's emission peaks were 0.15 to 0.9 eV too low.", "These further numbers aren't settled. By r²SCAN's own states, at +2, +1 and 0, (+1/0) lies 0.15 eV inside the conduction band.", "These numbers aren't settled, and are only for information. With the Fermi level at the valence-band top, the formation energy came out at 3.02 eV or less at a charge of 0. A bound isn't a run's energy, but that of the next charge with a weakly bound carrier added.", "N₂ is taken as no richer than at 1000 K and 1 bar, and all else is at 0 K. With the Fermi level less than 0.61 eV above the valence-band top its energy is below zero, so it would form until it had pushed the Fermi level back.", "Places off the site weren't searched at a charge of +2, and so small an ion may lie lower at one. Only the nearest neighbours are listed, so longer bonds may be left out."]}, "run_times": {"this_property": ["Our DFT code, r²SCAN single point, 5 runs: from 10 s (8 atoms, 64 k-points) to 91 s (64 atoms, 1 k-point, spin-polarised, charged cell) on 4 vCPUs (Intel Xeon), summing to 3.7 min.", "Our DFT code, HSE06 single point with band energies (8 atoms, 64 k-points, bands at 1 k-point): 25 s on 16 vCPUs (AMD EPYC).", "Our DFT code, r²SCAN single point with band energies (8 atoms, 128 k-points, bands at 4 k-points): 8 s on 4 vCPUs (AMD EPYC).", "Our DFT code, r²SCAN DFPT Γ-point phonons, permittivity and Born charges with their ground state (8 atoms, 100 k-points, further k-points of its own for the field's response): 25 s on 16 vCPUs (AMD EPYC).", "pydefect, finite-size charge corrections, 9 runs: 2 to 3 s each on 4 vCPUs, summing to 20 s.", "Its runs, timed or not, include those on the perfect crystal, and any on an element, but not those behind its hull of competing phases."]}}